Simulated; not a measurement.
{"formula": "La2AgIn", "space_group": "Pmm2", "property": "plasma frequency and Fermi velocity", "method": {"name": "r²SCAN", "program": "The DFT code and BoltzTraP2 26.3.1", "known_error": "In our tests on 28 metals, its plasma frequencies missed the measured ones by 13% in the median and were mostly too high, most of all in the magnets Fe and FeSn, at 1.7 and 2.6 times the measured."}, "notes": ["BoltzTraP2 interpolated the bands from 756 irreducible k-points. The sums over the Fermi surface are at 300 K, without spin–orbit coupling. The plasma frequency is Drude's, unscreened. All electrons are taken to have one mean free path λ, which isn't calculated. Correlations that make electrons heavier are left out."], "caution": "The crystal's structure or ground state is in some doubt; see the notes after the results.", "values": {"plasma_frequency_eV": 2.72, "rms_fermi_velocity_1e5_m_per_s": 2.75, "resistivity_times_mean_free_path_1e-16_ohm_m2": 20.5, "lowest_plasma_frequency_eV": 2.02, "highest_plasma_frequency_eV": 3.43, "resistivity_times_mean_free_path_along_best_axis_1e-16_ohm_m2": 14.0, "resistivity_times_mean_free_path_along_worst_axis_1e-16_ohm_m2": 30.9}, "structure": {"cell": {"a": 3.849, "b": 5.247, "c": 5.67}, "sites": [["La", "1a", 0, 0, 0], ["La", "1b", 0, 0.5, 0.397], ["Ag", "1c", 0.5, 0, 0.5318], ["In", "1d", 0.5, 0.5, 0.8761]], "relaxed_in": "r²SCAN", "starting_structure": "a calculated one from the Alexandria database"}, "ground_state": {"method": "r²SCAN", "program": "dft", "energy_above_hull_meV_per_atom": 33, "magnetic_order": "none"}, "notes_on_the_results": {"notes": ["The plasma frequency is 3.43 eV along a, 2.51 along c and 2.02 along b, with a root mean square of 2.72. On their own k-mesh, these sums have 1.07 states per eV and atom at the Fermi level.", "The resistivity times λ is 14.0 × 10⁻¹⁶ Ω m² along a, 23.4 along c and 30.9 along b, with a harmonic mean of 20.5.", "The remaining notes are on the crystal's structure and ground state.", "Another structure of this formula, one from the Materials Project in space group Fm-3m, lies 15 meV per atom below the crystal."]}, "run_times": {"this_property": ["r²SCAN single point with band energies, 4 runs (4 atoms, 400 k-points): from 23 s (bands at 123 k-points) to 35 s (bands at 320 k-points) on 4 vCPUs (Intel Xeon), summing to 2.0 min.", "r²SCAN single point with band energies (4 atoms, 400 k-points, bands at 756 k-points): 10 s on 16 vCPUs (AMD EPYC).", "BoltzTraP2, band interpolation and Boltzmann transport, 3 runs (4 atoms, 4 bands): from 8 s (123 irreducible k-points) to 13 s (756 irreducible k-points) on 4 vCPUs (AMD EPYC), summing to 29 s.", "Together these used 13 vCPU-minutes."]}}